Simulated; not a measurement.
{"formula": "MgMnGa4Se8", "space_group": "C2", "property": "phonon spectrum", "method": {"name": "harmonic phonons by finite displacements in r²SCAN+rVV10", "program": "The DFT code for the forces and phonopy 4.13 for the interpolation, with our own scripts for the force constants and sums", "known_error": "In our tests of r²SCAN on magnetic insulators, mostly with a U, the highest optical frequency at Γ, without any longitudinal shift, was typically 1% from the measured one and at worst 35% (17 crystals), and the entropy, which lacks the spins' part, up to 22% too low (4)."}, "notes": ["The force constants are from frozen waves at 8 distinct wavevectors, on a superlattice that is at least 13 Å across.", "Its magnetic state has less symmetry than its space group, as has any distortion that comes with it, which can split modes, and where it makes two kinds of one named point, the softer is listed.", "The LO–TO splitting is from Born charges and ε∞ found by perturbation theory with PBEsol+U, on the crystal as relaxed in PBEsol+U, with a U of 3.9 eV on Mn, so the longitudinal modes and the highest frequency are less sure than the rest.", "The optical frequencies at Γ are without the shift of the longitudinal modes.", "The sums over the modes are given whether or not the crystal survives to each temperature, and leave out anharmonicity, thermal expansion and the spins' part.", "An instability between the calculated wavevectors could be missed, as could a weak one to a uniform strain.", "The Debye temperature is that of a Debye spectrum with the same mean frequency, and can lie far from the usual one, which rests on the sound waves.", "The dispersion's lines are in the reciprocal axes of the conventional cell, and run from Γ up to the wave that doubles the primitive cell. A point with * is interpolated, which is least sure for the lowest branches, and can make a real mode imaginary. At ζ = 0 the longitudinal modes have their shift for that direction. The moments make some equivalent directions unlike. Each line is only one of those, and its indices don't say which.", "Wavevectors q are in the reciprocal axes of the conventional cell. After ≡ comes the shortest equivalent one.", "The remaining notes are on the crystal's structure and ground state.", "Without a U, the gap in r²SCAN+rVV10 of a compound with moments on an open d shell can be several times too narrow.", "r²SCAN+rVV10 can choose the wrong magnetic order, or give one to a crystal that really has none."], "structure": {"cell": {"a": 8.037, "b": 10.772, "c": 8.038, "beta": 90}, "sites": [["Mg", "2a", 0, 0, 0], ["Mn", "2b", 0, 0.499, 0.5], ["Ga", "2a", 0, 0.4986, 0], ["Ga", "2b", 0, 1.0004, 0.5], ["Ga", "4c", 0.2504, 0.7496, 0.2517], ["Se", "4c", 0.0088, 0.1361, 0.2621], ["Se", "4c", 0.0072, 0.6333, 0.7592], ["Se", "4c", 0.2387, 0.3631, 0.0074], ["Se", "4c", 0.2401, 0.8657, 0.5088]], "relaxed_in": "r²SCAN+rVV10", "starting_structure": "a guess, made by putting other elements into another crystal's structure, and relaxing or resizing it with learned potentials"}, "values": {"has_imaginary_modes": false, "highest_frequency_cm-1": 308, "optical_frequencies_at_gamma_cm-1": [45, 56, 59, 66, 68, 76, 78, 79, 91, 101, 101, 105, 106, 121, 124, 135, 159, 181, 185, 190, 204, 213, 215, 222, 226, 226, 236, 237, 242, 245, 248, 250, 251, 253, 257, 263, 282, 287, 298], "highest_longitudinal_frequency_at_gamma_cm-1": 308, "frequencies_at_zone_boundary_cm-1": {"q = (0, 0, 1/2)": [34, 35, 50, 51, 59, 59, 72, 74, 77, 80, 86, 87, 96, 96, 104, 113, 121, 123, 140, 141, 177, 178, 195, 196, 216, 218, 221, 222, 224, 239, 239, 246, 247, 249, 250, 255, 255, 262, 268, 283, 293, 306], "q = (1/2, 1/2, 0)": [37, 38, 45, 47, 68, 70, 71, 73, 78, 79, 90, 92, 96, 98, 99, 109, 119, 119, 144, 144, 174, 176, 187, 192, 215, 219, 222, 226, 230, 237, 241, 244, 246, 253, 254, 256, 259, 262, 267, 287, 291, 304], "q = (1/2, 1/2, 1/2)": [43, 44, 57, 58, 69, 71, 77, 80, 83, 84, 89, 90, 96, 97, 107, 108, 120, 121, 140, 140, 163, 164, 191, 192, 212, 220, 220, 225, 226, 241, 242, 245, 247, 251, 253, 255, 256, 264, 267, 284, 298, 298], "q = (1, 0, 0) ≡ (0, 1, 0)": [45, 55, 59, 62, 63, 66, 68, 72, 73, 75, 80, 86, 86, 90, 96, 101, 103, 124, 132, 159, 178, 185, 190, 202, 213, 215, 225, 226, 236, 236, 241, 242, 246, 248, 256, 258, 259, 262, 264, 291, 293, 308], "q = (1, 0, 1/2) ≡ (0, 1, 1/2)": [53, 54, 59, 61, 63, 64, 72, 74, 80, 84, 86, 89, 90, 93, 94, 98, 116, 117, 150, 150, 175, 178, 180, 183, 216, 219, 223, 229, 232, 239, 240, 243, 246, 256, 256, 259, 260, 261, 262, 289, 296, 298]}, "dispersion_cm-1": {"(ζ, 0, 0)": {"ζ = 0": [0, 0, 0, 45, 56, 59, 65, 68, 76, 79, 80, 91, 101, 101, 106, 106, 121, 124, 135, 159, 181, 185, 190, 204, 214, 217, 222, 226, 226, 236, 241, 244, 245, 249, 250, 253, 257, 263, 263, 285, 298, 300], "ζ = 1/2*": [36, 51, 54, 61, 62, 65, 72, 76, 77, 82, 85, 88, 90, 93, 95, 108, 116, 122, 141, 150, 177, 178, 180, 196, 215, 219, 223, 225, 230, 237, 241, 245, 247, 251, 254, 256, 260, 261, 265, 287, 293, 301], "ζ = 1": [45, 55, 59, 62, 63, 66, 68, 72, 73, 75, 80, 86, 86, 90, 96, 101, 103, 124, 132, 159, 178, 185, 190, 202, 213, 215, 225, 226, 236, 236, 241, 242, 246, 248, 256, 258, 259, 262, 264, 291, 293, 308]}, "(0, ζ, 0)": {"ζ = 0": [0, 0, 0, 45, 56, 59, 65, 68, 76, 78, 79, 91, 101, 102, 105, 106, 124, 124, 135, 159, 181, 185, 190, 204, 213, 215, 226, 226, 236, 236, 237, 242, 245, 248, 250, 251, 257, 261, 267, 282, 287, 308], "ζ = 1/2*": [33, 39, 55, 56, 59, 60, 64, 75, 76, 79, 80, 81, 88, 91, 95, 97, 113, 130, 138, 168, 182, 184, 185, 197, 213, 215, 225, 229, 235, 238, 239, 243, 246, 247, 254, 256, 256, 263, 265, 287, 288, 308], "ζ = 1": [45, 55, 59, 62, 63, 66, 68, 72, 73, 75, 80, 86, 86, 90, 96, 101, 103, 124, 132, 159, 178, 185, 190, 202, 213, 215, 225, 226, 236, 236, 241, 242, 246, 248, 256, 258, 259, 262, 264, 291, 293, 308]}, "(0, 0, ζ)": {"ζ = 0": [0, 0, 0, 45, 56, 59, 65, 68, 76, 79, 80, 91, 101, 101, 105, 107, 121, 124, 135, 159, 181, 185, 190, 204, 214, 216, 222, 226, 226, 237, 241, 244, 245, 248, 251, 253, 257, 263, 263, 284, 298, 300], "ζ = 1/4*": [18, 26, 37, 43, 61, 62, 68, 73, 77, 79, 83, 86, 93, 103, 104, 112, 121, 122, 136, 153, 178, 183, 190, 201, 215, 218, 221, 224, 225, 238, 240, 245, 247, 248, 252, 252, 257, 261, 266, 284, 295, 303], "ζ = 1/2": [34, 35, 50, 51, 59, 59, 72, 74, 77, 80, 86, 87, 96, 96, 104, 113, 121, 123, 140, 141, 177, 178, 195, 196, 216, 218, 221, 222, 224, 239, 239, 246, 247, 249, 250, 255, 255, 262, 268, 283, 293, 306]}}, "density_of_states": {"bin_width_cm-1": 20, "percent_of_modes": [0, 2, 8, 12, 13, 6, 4, 3, 4, 5, 5, 10, 17, 5, 6, 2]}, "mean_frequency_cm-1": 166, "mean_frequency_by_element_cm-1": {"Mg": 251, "Mn": 163, "Ga": 177, "Se": 149}, "debye_temperature_of_the_mean_frequency_K": 318, "widest_gap_cm-1": 14, "branch_groups": [{"branches": 24, "range_cm-1": [0, 204], "kinetic_energy_percent": {"Se": 70, "Ga": 22}}, {"branches": 15, "range_cm-1": [212, 268], "kinetic_energy_percent": {"Se": 44, "Ga": 43, "Mn": 11}}, {"branches": 3, "range_cm-1": [282, 308], "kinetic_energy_percent": {"Mg": 73, "Se": 20}}], "zero_point_energy_meV_per_atom": 30.8, "vibrational_free_energy_meV_per_atom": {"50 K": 30, "100 K": 25, "200 K": 5, "298 K": -27, "600 K": -167, "1000 K": -411}, "vibrational_entropy_J_per_K_mol_atoms": {"50 K": 4.8, "100 K": 13.0, "200 K": 26.3, "298 K": 35.3, "600 K": 52.2, "1000 K": 64.8}, "isochoric_heat_capacity_J_per_K_mol_atoms": {"50 K": 8.2, "100 K": 15.8, "200 K": 21.7, "298 K": 23.4, "600 K": 24.5, "1000 K": 24.8}, "isochoric_specific_heat_at_298_K_J_per_g_K": 0.331, "mean_on_site_force_constant_N_per_m": {"Mg": 100, "Mn": 103, "Ga": 159, "Se": 130}, "rms_displacement_along_one_axis_at_298_K_Å": {"Mg": 0.121, "Mn": 0.12, "Ga": 0.109, "Se": 0.109}, "rms_displacement_along_one_axis_at_0_K_Å": {"Mg": 0.06, "Mn": 0.051, "Ga": 0.045, "Se": 0.045}, "rms_displacement_by_axis_at_298_K_Å": {"Mg": {"a": 0.117, "b": 0.131, "c": 0.114}, "Mn": {"a": 0.116, "b": 0.129, "c": 0.114}, "Ga": {"a": 0.112, "b": 0.104, "c": 0.109}, "Se": {"a": 0.11, "b": 0.11, "c": 0.107}}}, "ground_state": {"method": "r²SCAN+rVV10", "program": "dft", "energy_above_hull_meV_per_atom": 0, "magnetic_order": "antiferromagnetic"}, "notes_on_the_results": {"notes": ["The zone's boundary is listed only where a wave doubles the cell. The softest mode there has 60% of its kinetic energy on Se and 30% on Ga, and moves the atoms mostly along a.", "The forces are those of its calculated antiferromagnetic order at 0 K."]}, "run_times": {"this_property": ["r²SCAN+rVV10 single point, 379 runs (spin-polarised): from 38 s (28 atoms, 32 k-points) to 4.1 min (56 atoms, 16 k-points) on 16 vCPUs, summing to 11 h.", "PBEsol+U single point, 2 runs (28 atoms, spin-polarised): 20 s (16 k-points) and 49 s (60 k-points) on 16 vCPUs (AMD EPYC).", "PBEsol+U relaxation (28 atoms, 16 k-points, spin-polarised, 5 steps): 33 s on 16 vCPUs (AMD EPYC).", "PBEsol+U single point with band energies, 5 runs (28 atoms, 60 k-points, spin-polarised): from 56 s (bands at 8 k-points) to 2.6 min (bands at 85 k-points) on 16 vCPUs (AMD EPYC), summing to 7.2 min.", "PBEsol+U DFPT permittivity and Born charges with their ground state (28 atoms, 24 k-points, further k-points of its own for the field's response, spin-polarised): 9.0 min on 16 vCPUs (AMD EPYC).", "phonopy, phonon spectrum and thermal properties from given force constants (14 atoms): 11 s on 4 vCPUs (Intel Xeon).", "phonopy, phonon density of states from given force constants (14 atoms): 4 s on 4 vCPUs (Intel Xeon).", "phonopy, phonon dispersion from given force constants (14 atoms): 2 s on 4 vCPUs (Intel Xeon).", "Together these used 174 vCPU-hours."]}}